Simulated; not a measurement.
{"formula": "Sc4GaAlO", "space_group": "Cmcm", "property": "orbital make-up of the electronic states", "method": {"name": "r²SCAN, with Löwdin's projections of the states", "program": "our DFT code", "known_error": "In our tests on 61 crystals, our DFT code and VASP agreed within 0.05 eV on a centre and 1 point on a share nine times in ten, but another choice of orbitals often changes a share by 10 to 60% of itself, and typically moves a centre by 0.1 eV, or by 0.3 for an early metal's d and 0.7 for a metal's p."}, "notes": ["Our DFT code projects the states on free atoms' orbitals, made orthogonal by Löwdin's method, and our own script averages over energy, so counts and shares are approximate.", "A shell's centre is the mean energy of the middle 80% of its filled states, over all its element's atoms, and its marks are the means around their 10% and 90% points. Its count includes its share of the bonds, so a formally empty shell has one too.", "What a shell has below the lowest energy that is counted, as in the 2s bands of N, O and F, is left out, so its count can be short.", "Energies are from the Fermi level, and states are counted down to −12 eV, or −17 for Ga 4s. A shell may have gaps between its marks, so its centre is a mean and needn't be a level. Weight in a distant band can pull a mark far out, and the centre too.", "Densities of states are of both spins, and are converged to about 5%, except beside narrow peaks and in dips. Those at the Fermi level are averaged over about 0.1 eV, so beside a steep edge they take in its tail.", "The rest of the states lies in shells that aren't named, such as most elements' outer s, or in no orbital, as between the atoms. Most metals' empty p shells aren't projected on, so their neighbours' counts and shares take in part of that weight.", "The d shell of Sc is wide enough to take in part of the neighbours' states, so its weight in the filled states and at the Fermi level can be too high."], "structure": {"cell": {"a": 5.985, "b": 14.797, "c": 5.985}, "sites": [["Sc", "4c", 0, 0.0816, 0.25], ["Sc", "4c", 0, 0.4121, 0.25], ["Sc", "8d", 0.25, 0.25, 0], ["Ga", "4c", 0, 0.8859, 0.25], ["Al", "4c", 0, 0.61, 0.25], ["O", "4c", 0, 0.2503, 0.25]], "relaxed_in": "r²SCAN", "starting_structure": "a calculated one from the Alexandria database"}, "values": {"filled_shells": {"Sc 3d": {"electrons_per_atom": 1.7, "centre_eV": -2.02, "lower_mark_eV": -6.5, "upper_mark_eV": -0.6}, "Ga 4s": {"electrons_per_atom": 1.3, "centre_eV": -6.36, "lower_mark_eV": -7.5, "upper_mark_eV": -4.3}, "Ga 4p": {"electrons_per_atom": 2.8, "centre_eV": -1.7, "lower_mark_eV": -3.4, "upper_mark_eV": -0.7}, "Al 3p": {"electrons_per_atom": 2.8, "centre_eV": -1.65, "lower_mark_eV": -3.3, "upper_mark_eV": -0.7}, "O 2p": {"electrons_per_atom": 4.9, "centre_eV": -6.87, "lower_mark_eV": -7.6, "upper_mark_eV": -6.0}}, "states_at_the_fermi_level_per_eV_per_atom": 0.2, "mean_states_per_eV_per_atom_in_ranges_from_the_fermi_level": {"−1.5 to 0 eV": 0.64, "−0.3 to 0 eV": 0.14, "0 to 0.3 eV": 0.98, "0 to 1.5 eV": 0.89}, "shares_at_the_fermi_level_percent": {"Sc 3d": 83, "Al 3p": 6, "Ga 4p": 5, "O 2p": 1, "the rest": 6}, "states_at_the_fermi_level_per_eV_per_atom_of_its_element": {"Sc 3d": 0.3, "Ga 4s": 0.004, "Ga 4p": 0.065, "Al 3p": 0.082, "O 2p": 0.009}}, "ground_state": {"method": "r²SCAN", "program": "our DFT code", "energy_above_hull_meV_per_atom": 87, "magnetic_order": "none"}, "notes_on_the_results": {"notes": ["Within 1.5 eV of the Fermi level the density of states, per eV and atom and averaged over about 0.1 eV, is highest (1.31) at +0.25 eV. It stays above half of that from +0.08 to +0.47 eV. Within 1.5 eV of the Fermi level it is lowest (0.13) at −0.10 eV."]}, "run_times": {"this_property": ["Our DFT code, r²SCAN single point with density of states (14 atoms, 294 k-points, 1,584-point k-mesh for the density of states): 50 s on 16 vCPUs (Intel Xeon)."]}}